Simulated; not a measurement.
{"formula": "LiIn3Cl6", "space_group": "Fm-3m", "property": "band gap", "method": {"name": "HSE06, without phonons or spin–orbit coupling, but for the values that name the coupling", "program": "dft", "known_error": "In our tests on 31 oxides and halides of Zn, Cd, Ga, In, Ge, Sn or Sb, HSE06's gap was nearly always narrower than the measured one, by 0.55 eV on average."}, "values": {"band_gap_eV": 3.52, "gap_type": "indirect", "valence_top_at": "X", "conduction_bottom_at": "Γ", "least_direct_gap_eV": 4.39, "least_direct_gap_at": "X", "band_gap_with_spin_orbit_eV": 3.52}, "structure": {"cell": {"a": 9.984}, "sites": [["Li", "4a", 0, 0, 0], ["In", "4b", 0.5, 0.5, 0.5], ["In", "8c", 0.25, 0.25, 0.25], ["Cl", "24e", 0.2496, 0, 0]], "relaxed_in": "r²SCAN+rVV10", "starting_structure": "a calculated one from the Open Quantum Materials Database"}, "ground_state": {"method": "r²SCAN+rVV10", "program": "dft", "energy_above_hull_meV_per_atom": 19, "band_gap_eV": 2.94, "magnetic_order": "none"}, "notes_on_the_results": {"notes": ["Spin–orbit coupling doesn't change the gap in r²SCAN on this structure, and so is taken not to change HSE06's."]}, "run_times": {"this_property": ["HSE06 single point (10 atoms, 4×4×4 k-mesh): 16 s on 16 vCPUs (Intel Xeon).", "r²SCAN single point, 2 runs (10 atoms): 7 s (4×4×4 k-mesh) and 8 s (6×6×6 k-mesh) on 4 vCPUs (Intel Xeon).", "r²SCAN single point with band energies, 2 runs (10 atoms, 4×4×4 k-mesh): 6 s (bands at 5 k-points) and 9 s (bands at 20 k-points) on 4 vCPUs (Intel Xeon).", "r²SCAN+SOC single point with band energies (10 atoms, 4×4×4 k-mesh, with a search for the band edges over many further k-points): 9 s on 16 vCPUs (Intel Xeon).", "Together these used 8.7 vCPU-minutes.", "Of these, the runs added for a study of the band edges with spin–orbit coupling (methods run: r²SCAN, r²SCAN+SOC) used 4.4 vCPU-minutes.", "A calculation may also rest on runs that weren't added for it."]}}